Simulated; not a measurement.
{"formula": "Fe5CoGa2", "space_group": "Pbam", "property": "relaxed structure and formation energy", "method": {"name": "r²SCAN", "program": "dft", "known_error": "On magnetic metals in our tests, it missed measured formation enthalpies by 0.08 eV per atom and volumes by 2% on average. Its competing phases and elements may have used one too. Put on one zero, their energies agreed within 0.13 meV per atom in nine of ten, but about one magnetic run in fifty ended in another state."}, "notes": ["A learned potential took the relaxation's first steps, and DFT finished it. No distortion of lower symmetry was looked for, except any that an order of spins or orbitals brings, so the crystal may be unstable against one.", "The hull is built from a list of measured and predicted phases of these elements, in the same method. Most of those were relaxed by a learned potential and then loosely by DFT, which in a few left the potential's cell as it was.", "In our tests the cohesive energies of 22 transition metals missed by 0.4 eV per atom on average, and a compound carries its elements' errors in proportion.", "The states at the Fermi level are averaged over about 0.1 eV.", "A label such as Fe1 counts that element's sites, in the structure's order.", "The formation energy is relative to ferromagnetic bcc Fe, ferromagnetic fcc Co (lower in r²SCAN than its usual form) and α-Ga.", "Our list of phases has no other structure of this formula, so none was compared.", "r²SCAN puts the magnetic metals Cr, Fe and Co too low in energy beside many of their compounds, so one that has been made can seem unstable, most of all where that element is among its competing phases. In our tests, the formation energies of CoSb, Co₂P, Zr₂Co, HfCo₂, FeGe, FeSi and Cr₃Si lay about 0.1 to 0.2 eV per atom above measured ones, but those of Pt's alloys with Cr or Fe (CrPt₃, FePt, FePt₃ and Fe₃Pt) lay about as far below.", "r²SCAN can give a metal moments that are too large, or that the real one lacks, and can choose the wrong order."], "structure": {"cell": {"a": 5.16, "b": 10.329, "c": 3.623}, "sites": [["Fe", "2a", 0, 0, 0], ["Fe", "4g", 0.0059, 0.253, 0], ["Fe", "4h", 0.2467, 0.8754, 0.5], ["Co", "2c", 0, 0.5, 0], ["Ga", "4h", 0.2473, 0.625, 0.5]], "relaxed_in": "r²SCAN", "before_relaxation": {"source": "a calculated one from the Alexandria database", "space_group": "Pbam", "cell": {"a": 5.176, "b": 10.351, "c": 3.616}, "sites": [["Fe", "2a", 0, 0, 0], ["Fe", "4g", 0.0166, 0.2521, 0], ["Fe", "4h", 0.2374, 0.874, 0.5], ["Co", "2c", 0, 0.5, 0], ["Ga", "4h", 0.2373, 0.6232, 0.5]]}}, "values": {"formation_energy_eV_per_atom": -0.134, "energy_above_hull_meV_per_atom": 24, "cohesive_energy_eV_per_atom": 4.35, "band_gap_eV": 0.0, "states_at_fermi_level_per_eV_per_atom": 0.37, "unenhanced_sommerfeld_coefficient_mJ_per_K2_per_mol_of_atoms": 0.88, "density_g_per_cm3": 8.21, "volume_Å3_per_atom": 12.07, "magnetic_order": "ferromagnetic", "kind_of_order_is_decided_in_this_method": true, "net_moment_μB_per_formula_unit": 14.28, "dimensions_of_bonding": 3, "is_polar": false, "nearest_neighbours_Å": {"Fe–Co": 2.55, "Fe–Fe": 2.55, "Fe–Ga": 2.56}, "neighbours": {"Fe1": "6 Fe (4 at 2.56 and 2 at 2.61 Å), 4 Ga at 2.58 Å and 2 Co at 2.58 Å [cuboctahedron]", "Fe2": "1 Co at 2.55 Å, 7 Fe at 2.55 to 2.61 Å and 4 Ga (2 at 2.56 and 2 at 2.58 Å) [cuboctahedron]", "Fe3": "6 Fe (2 at 2.55, 2 at 2.56 and 2 at 2.60 Å), 4 Ga (3 at 2.58 and 1 at 2.59 Å) and 2 Co at 2.58 Å [cuboctahedron]", "Co": "8 Fe (2 at 2.55 and 6 at 2.58 Å) and 4 Ga at 2.56 Å [cuboctahedron]", "Ga": "10 Fe (2 at 2.56, 7 at 2.58 and 1 at 2.59 Å) and 2 Co at 2.56 Å [cuboctahedron]"}, "shortest_distances_of_other_pairs_Å": {"Co–Co": 3.62, "Ga–Ga": 3.62}, "lowest_mixture_of_other_formulas": [{"formula": "Fe3Ga", "space_group": "Pm-3m", "share_of_atoms": 0.75, "formation_energy_eV_per_atom": -0.126, "structure_is_from": "the Materials Project"}, {"formula": "Co2FeGa", "space_group": "Fm-3m", "share_of_atoms": 0.25, "formation_energy_eV_per_atom": -0.252, "structure_is_from": "the Materials Project"}], "energy_above_that_mixture_meV_per_atom": 24}, "notes_on_the_results": {"notes": ["The relaxed crystal is itself among the listed phases, one from Alexandria."]}, "run_times": {"relaxation_and_ground_state": ["The learned potential PET-OMat, first guess at the structure, which DFT may not use (16 atoms): 8 s on 4 vCPUs (AMD EPYC).", "r²SCAN single point, 10 runs: from 21 s (16 atoms, 60 k-points, spin-polarised) to 7.5 min (32 atoms, 120 k-points, spin-polarised, light settings) on 4 vCPUs, summing to 15 min.", "r²SCAN single point, 23 runs (spin-polarised): from 14 s (16 atoms, 240 k-points, light settings) to 1.9 min (16 atoms, 448 k-points) on 16 vCPUs, summing to 11 min.", "r²SCAN single point, 5 runs (32 atoms, 120 k-points, spin-polarised, light settings): 3 to 4 s each on one H100 GPU, summing to 17 s.", "r²SCAN relaxation (16 atoms, 210 k-points, spin-polarised, 5 steps): 4 s on one H100 GPU.", "r²SCAN relaxation, 2 runs (spin-polarised): 42 s (16 atoms, 210 k-points, 6 steps) and 3.5 min (32 atoms, 108 k-points, 8 steps) on 16 vCPUs (AMD EPYC).", "r²SCAN single point, 3 runs (spin-polarised, light settings): from 45 s (16 atoms, 240 k-points) to 11 min (32 atoms, 120 k-points) on 16 vCPUs (AMD EPYC), summing to 13 min.", "r²SCAN single point, 3 runs (spin-polarised, light settings): from 2.3 min (32 atoms, 120 k-points) to 2.7 min (16 atoms, 240 k-points) on one H100 GPU, summing to 7.6 min.", "r²SCAN single point (16 atoms, 240 k-points, spin-polarised, light settings): 2.4 min on 32 vCPUs (AMD EPYC).", "r²SCAN single point, with its SCF unconverged, 2 runs (16 atoms, 240 k-points, spin-polarised, light settings): 5.9 to 16 min each on 4 vCPUs.", "r²SCAN relaxation (16 atoms, 210 k-points, spin-polarised, 2 steps): 13 s on one H100 GPU.", "r²SCAN single point with band energies (16 atoms, 448 k-points, bands at 228 k-points, spin-polarised): 1.8 min on 4 vCPUs (AMD EPYC 9R45).", "Together these used 11 vCPU-hours and 8.2 min of an H100."]}}